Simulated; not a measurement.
{"formula": "Na6PdAu2", "space_group": "R-3m", "property": "optical response and colour of a metal", "method": {"name": "r²SCAN", "program": "dft", "known_error": "In our tests on 21 metals, its reflectance near 633 nm missed the measured one by 4 percentage points in the median, but by 19 to 28 in copper, TiN and AuAl₂, and in an earlier test by 38 in VN."}, "notes": ["The spectrum is that of independent particles, without local fields or spin–orbit coupling. The free electrons' damping isn't calculated, but taken as 0.1 eV. The transitions between bands are smeared by 0.1 eV, and their lifetimes, which would smooth peaks and dips, are left out.", "A reflectance is a flat surface's at normal incidence, and the colour is that of its mirror reflection in daylight. They and ε are means over polarisations. The film is free-standing and has that mean ε, and the sunlight is AM1.5G. The sphere is far smaller than the wavelength, and a value for a range is a mean over photon energy.", "r²SCAN puts the filled d bands of Au too high, so any transitions from them begin too low, in a true metal by some tenths of an eV.", "The lowest plasmon is taken as the first energy at which ε₁ rises through zero with an ε₂ under 2, or under 5 if that zero is sharp. The strongest peak of energy loss can lie far higher."], "structure": {"cell": {"a": 4.987, "c": 29.912}, "sites": [["Na", "6c", 0, 0, 0.1913], ["Na", "6c", 0, 0, 0.3037], ["Na", "6c", 0, 0, 0.4157], ["Pd", "3a", 0, 0, 0], ["Au", "6c", 0, 0, 0.0894]], "relaxed_in": "r²SCAN", "starting_structure": "a calculated one from the Alexandria database"}, "values": {"unscreened_plasma_energy_of_free_electrons_eV": 4.06, "least_unscreened_plasma_energy_over_polarisations_eV": 3.38, "polarisation_of_plasmon_and_onset": "along c", "lowest_plasmon_eV": 7.34, "interband_onset_eV": null, "reflectance_percent": {"450 nm": 51, "550 nm": 63, "633 nm": 65, "650 nm": 66}, "permittivity_at_633_nm": {"ε1": -7.8, "ε2": 7.8}, "interband_ε2": {"0.5 eV": 29, "0.75 eV": 24, "1 eV": 18, "1.25 eV": 17, "1.5 eV": 13, "2 eV": 7.3, "3 eV": 3.0, "5 eV": 2.0}, "plasmonic_quality_−ε1/ε2_at_633_nm": 1.0, "colour_CIELAB": {"L*": 83, "a*": -3, "b*": 10, "C*": 11}, "sunlight_absorbed_by_an_opaque_piece_percent": 37, "daylight_through_a_10_nm_film_percent": 52, "width_of_hyperbolic_range_eV": 0.0, "absorption_of_a_small_sphere_in_water_um2_per_um3": {"400 to 700 nm": 50, "700 to 1350 nm": 7.0}, "mean_interband_ε2_from_800_to_2500_nm": 19}, "ground_state": {"method": "r²SCAN", "program": "dft", "energy_above_hull_meV_per_atom": 20, "magnetic_order": "none"}, "notes_on_the_results": {"notes": ["The free electrons' plasma energy is 4.06 eV (3.4 across c and 5.2 along c). The plasmon is given for light polarised along c, where the crystal conducts best. With the transitions between bands, the lowest plasmon lies at 7.34 eV, where that polarisation's ε₁ rises through zero and ε₂, with the free electrons' part, is 0.79. By axis, the lowest plasmons are: 7.46 eV (a zero at 3.31 eV is too damped) across c and 7.34 eV along c.", "Up to 8 eV, the mean ε₂ of the transitions between bands has a local peak of 4.0 at 3.8 eV. For light polarised along c, the ε₂ of the transitions between bands is already over 1 at 0.3 eV, the lowest energy that is looked at, so no onset is given. But it falls under 1 higher up. Counting only energies below 5 eV, it stays there longest from 4.68 eV, and that stretch ends at 5.16 eV. A clear window, in which it stays under 1 just above the plasmon, is looked for only where the plasmon lies under 5 eV.", "At 633 nm, by axis, ε is −6.6 + 8.3i across c and −10 + 6.6i along c. Depending on the polarisation, it reflects 61% across c and 74% along c, a contrast of 13 points.", "Between 0.5 and 5 eV, a small sphere of it in water absorbs with its most prominent peak at 4.53 eV, where its cross-section for each volume is 124 μm² per μm³ and ε is −2.4 + 1.6i for the polarisation that absorbs most. The sphere's plasmon needs ε₁ near −3.5 and a small ε₂.", "From 3.31 eV to 3.85 eV, ε₁ is negative for one polarisation and positive for another, and that is the widest of several such stretches. But to count as hyperbolic it has to be larger in size than ε₂ in both, and no such range is 0.05 eV wide. Within that stretch it comes nearest at 3.52 eV, where ε is 1.5 + 2.8i across c and −3.0 + 2.6i along c."]}, "run_times": {"this_property": ["r²SCAN single point with independent-particle optics (9 atoms, 338 k-points, 169-point k-mesh for the optics, 123 bands, k·p interpolation between the k-points): 67 s on 4 vCPUs (Intel Xeon)."]}}